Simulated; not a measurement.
{"formula": "SrLaAsS", "space_group": "R3m", "property": "effective masses", "method": {"name": "r²SCAN+rVV10 without spin–orbit coupling or phonons, as the bare bands' conductivity masses, averaged over each edge's carriers at 300 K", "program": "The DFT code and BoltzTraP2 26.3.1", "known_error": "In our tests against HSE06 with spin–orbit coupling, r²SCAN's mean masses were 8% off for the electrons of 12 semiconductors and 13% off for the holes of nine, which were mostly too light."}, "notes": ["A carrier's mass is the harmonic mean over directions.", "The distance to the next band is the least at one k-point, among the states within 0.1 eV of the edge.", "Spin–orbit coupling splits a degenerate valence top, and can make the holes' density-of-states mass lighter.", "Coordinates of k are in the reciprocal axes of the conventional cell."], "caution": "The crystal's structure or ground state is in some doubt; see the notes after the results.", "structure": {"cell": {"a": 4.339, "c": 21.114}, "sites": [["Sr", "3a", 0, 0, 0], ["La", "3a", 0, 0, 0.4989], ["As", "3a", 0, 0, 0.7552], ["S", "3a", 0, 0, 0.2475]], "relaxed_in": "r²SCAN+rVV10", "starting_structure": "a calculated one from the Alexandria database"}, "values": {"electron_mass_mₑ": 0.37, "electron_masses_by_direction_mₑ": {"in the ab plane": 0.38, "along c": 0.36}, "electron_density_of_states_mass_mₑ": 0.96, "effective_density_of_conduction_states_at_300_K_per_cm3": 2.4e+19, "conduction_bottom_at": "zone-boundary point k = (0, 0.5, 1)", "distance_to_the_next_conduction_band_eV": 1.89, "hole_mass_mₑ": 0.89, "hole_masses_by_direction_mₑ": {"in the ab plane": 0.81, "along c": 1.1}, "hole_density_of_states_mass_mₑ": 1.4, "effective_density_of_valence_states_at_300_K_per_cm3": 4.3e+19, "valence_top_at": "Γ", "distance_to_the_next_valence_band_eV": 0.0}, "ground_state": {"method": "r²SCAN+rVV10", "program": "dft", "energy_above_hull_meV_per_atom": 75, "magnetic_order": "none"}, "notes_on_the_results": {"notes": ["Two bands meet at the valence top, to within 5 meV.", "The remaining notes are on the crystal's structure and ground state.", "At its size, the gap in r²SCAN+rVV10 is typically 20 to 40% too narrow, by our tests, and can be under half the real one."]}, "run_times": {"this_property": ["r²SCAN+rVV10 single point with band energies, 6 runs (4 atoms, 196 k-points): from 9 s (bands at 58 k-points) to 22 s (bands at 320 k-points) on 4 vCPUs (AMD EPYC), summing to 94 s.", "BoltzTraP2, band interpolation and Boltzmann transport (4 atoms, 4 bands, 763 irreducible k-points): 49 s on 4 vCPUs (AMD EPYC).", "Together these used 9.5 vCPU-minutes."]}}